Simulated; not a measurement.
{"formula": "Ca4MgZn", "space_group": "P4/mmm", "property": "relaxed structure and formation energy", "method": {"name": "r²SCAN", "program": "dft", "known_error": "On alloys and other crystals with few anions or none in our tests, it missed measured formation enthalpies by 0.05 eV per atom and volumes by 1.5% on average. Its competing phases and elements may have used any of our builds. Put on one zero, their energies agreed within 0.13 meV per atom in nine of ten, but about one magnetic run in fifty ended in another state."}, "notes": ["A learned potential took the relaxation's first steps, and DFT finished it. No distortion of lower symmetry was looked for, except any that an order of spins or orbitals brings, so the crystal may be unstable against one.", "The hull is built from a list of measured and predicted phases of these elements, in the same method. Most of those were relaxed by a learned potential and then loosely by DFT, which in a few left the potential's cell as it was.", "The states at the Fermi level are averaged over about 0.1 eV.", "A label such as Ca1 counts that element's sites, in the structure's order.", "The formation energy is relative to fcc Ca, hcp Mg and hcp Zn."], "structure": {"cell": {"a": 3.79, "c": 13.662}, "sites": [["Ca", "2g", 0, 0, 0.3727], ["Ca", "2h", 0.5, 0.5, 0.156], ["Mg", "1a", 0, 0, 0], ["Zn", "1d", 0.5, 0.5, 0.5]], "relaxed_in": "r²SCAN", "before_relaxation": {"source": "a calculated one from the Alexandria database", "space_group": "P4/mmm", "cell": {"a": 3.759, "c": 13.811}, "sites": [["Ca", "2g", 0, 0, 0.3707], ["Ca", "2h", 0.5, 0.5, 0.1575], ["Mg", "1a", 0, 0, 0], ["Zn", "1d", 0.5, 0.5, 0.5]]}}, "values": {"formation_energy_eV_per_atom": -0.104, "energy_above_hull_meV_per_atom": 17, "cohesive_energy_eV_per_atom": 2.02, "band_gap_eV": 0.0, "states_at_fermi_level_per_eV_per_atom": 0.82, "unenhanced_sommerfeld_coefficient_mJ_per_K2_per_mol_of_atoms": 1.93, "density_g_per_cm3": 2.11, "volume_Å3_per_atom": 32.71, "magnetic_order": "none", "dimensions_of_bonding": 3, "is_polar": false, "nearest_neighbours_Å": {"Ca–Zn": 3.2, "Ca–Mg": 3.42}, "neighbours": {"Ca1": "4 Zn at 3.20 Å and 9 Ca (1 at 3.48, 4 at 3.79 and 4 at 3.99 Å)", "Ca2": "4 Mg at 3.42 Å and 8 Ca (4 at 3.79 and 4 at 3.99 Å)", "Mg": "8 Ca at 3.42 Å", "Zn": "8 Ca at 3.20 Å [cube]"}, "shortest_distances_of_other_pairs_Å": {"Mg–Mg": 3.79, "Zn–Zn": 3.79}, "lowest_mixture_of_other_formulas": [{"formula": "Ca2Zn", "space_group": "I4/mmm", "share_of_atoms": 0.5, "formation_energy_eV_per_atom": -0.171, "structure_is_by_analogy": true}, {"formula": "CaMg2", "space_group": "P6_3/mmc", "share_of_atoms": 0.25, "formation_energy_eV_per_atom": -0.131, "structure_is_from": "the Materials Project"}, {"formula": "Ca", "share_of_atoms": 0.25}], "energy_above_that_mixture_meV_per_atom": 14}, "notes_on_the_results": {"notes": ["The crystal lies 17 meV per atom above another structure of this formula, one built by analogy with a form of Ca₄MgAu, in space group F-43m. That structure has a formation energy of −0.121 eV per atom and 33.4 Å³ per atom, and is listed with 24 atoms in its primitive cell. On its own mesh of k-points, that structure's gap is zero in r²SCAN.", "The relaxed crystal is itself among the listed phases, one from Alexandria.", "No lower state came from starting with parallel or opposed spins. The first, coarse run had moments, which died in the relaxation."]}, "run_times": {"relaxation_and_ground_state": ["The learned potential PET-MAD, first guess at the structure, which DFT may not use (6 atoms): 18 s on 4 vCPUs (AMD EPYC).", "r²SCAN single point, 10 runs: from 8 s (6 atoms, 243 k-points, light settings) to 28 s (12 atoms, 100 k-points, spin-polarised, light settings) on 4 vCPUs (AMD EPYC), summing to 2.5 min.", "r²SCAN relaxation, 3 runs (6 atoms): from 7 s (486 k-points, 5 steps) to 21 s (196 k-points, spin-polarised, 6 steps) on 16 vCPUs, summing to 49 s.", "r²SCAN single point with band energies (6 atoms, 256 k-points, bands at 130 k-points): 13 s on 4 vCPUs (AMD EPYC).", "Together these used 25 vCPU-minutes."]}}